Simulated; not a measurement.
{"formula": "Hf2MnAg", "space_group": "P4/mmm", "property": "relaxed structure and formation energy", "method": {"name": "r²SCAN", "program": "our DFT code", "known_error": "On alloys and other crystals with few anions or none in our tests, it missed measured formation enthalpies by 0.05 eV per atom and volumes by 1.5% on average. Its competing phases and elements may have used any of our builds. Put on one zero, their energies agreed within 0.13 meV per atom in nine of ten, but about one magnetic run in fifty ended in another state."}, "notes": ["A learned potential took the relaxation's first steps, and DFT finished it. No distortion of lower symmetry was looked for, except any that an order of spins or orbitals brings, so the crystal may be unstable against one.", "The values with spin–orbit coupling rest on a further run, with no atom moved. All the others leave it out.", "The hull is built from a list of measured and predicted phases of these elements, in the same method. Most of those were relaxed by a learned potential and then loosely by DFT, which in a few left the potential's cell as it was.", "In our tests the cohesive energies of 22 transition metals missed by 0.4 eV per atom on average, and a compound carries its elements' errors in proportion.", "The states at the Fermi level are averaged over about 0.1 eV.", "The formation energy is relative to hcp Hf, antiferromagnetic δ-Mn (lower in r²SCAN than its usual form) and fcc Ag.", "Our list of phases has no other structure of this formula, so none was compared."], "values": {"formation_energy_eV_per_atom": -0.029, "energy_above_hull_meV_per_atom": 110, "cohesive_energy_eV_per_atom": 4.73, "band_gap_eV": 0.0, "states_at_fermi_level_per_eV_per_atom": 0.61, "unenhanced_sommerfeld_coefficient_mJ_per_K2_per_mol_of_atoms": 1.43, "density_g_per_cm3": 12.24, "volume_Å3_per_atom": 17.63, "magnetic_order": "none", "formation_energy_with_spin_orbit_eV_per_atom": -0.035, "band_gap_with_spin_orbit_eV": 0.0, "states_at_fermi_level_with_spin_orbit_per_eV_per_atom": 0.61, "dimensions_of_bonding": 3, "is_polar": false, "nearest_neighbours_Å": {"Hf–Mn": 2.7, "Hf–Ag": 3.01}, "neighbours": {"Hf": "4 Mn at 2.70 Å, 4 Ag at 3.01 Å and 5 Hf (1 at 3.06 and 4 at 3.15 Å)", "Mn": "8 Hf at 2.70 Å and 4 Mn at 3.15 Å", "Ag": "8 Hf at 3.01 Å and 4 Ag at 3.15 Å"}, "shortest_distances_of_other_pairs_Å": {"Mn–Ag": 3.56}, "lowest_mixture_of_other_formulas": [{"formula": "Hf2Ag", "space_group": "I4/mmm", "share_of_atoms": 0.375, "formation_energy_eV_per_atom": -0.105, "structure_is_from": "the Materials Project"}, {"formula": "HfMn2", "space_group": "P6_3/mmc", "share_of_atoms": 0.375, "formation_energy_eV_per_atom": -0.192, "structure_is_from": "the Materials Project"}, {"formula": "HfAg", "space_group": "P4/nmm", "share_of_atoms": 0.25, "formation_energy_eV_per_atom": -0.11, "structure_is_from": "the Materials Project"}], "energy_above_that_mixture_meV_per_atom": 110}, "structure": {"cell": {"a": 3.149, "c": 7.113}, "sites": [["Hf", "2g", 0, 0, 0.2149], ["Mn", "1c", 0.5, 0.5, 0], ["Ag", "1d", 0.5, 0.5, 0.5]], "relaxed_in": "r²SCAN", "before_relaxation": {"source": "a calculated one from the Alexandria database", "space_group": "P4/mmm", "cell": {"a": 3.123, "c": 7.359}, "sites": [["Hf", "2g", 0, 0, 0.2104], ["Mn", "1c", 0.5, 0.5, 0], ["Ag", "1d", 0.5, 0.5, 0.5]]}}, "repeats": [{"of": "relaxation and ground state", "report": ["VASP relaxed Hf₂MnAg again in r²SCAN, from our DFT code's structure but with its own starting spins, with VASP's own PAW files and energies of the elements. Our DFT code's values are in brackets.", "It has space group P4/mmm, with a = 3.145 Å (3.149 Å), c = 7.101 Å (7.113 Å).", "Formation energy: −0.036 eV per atom (−0.029).", "Volume: 17.56 Å³ per atom (17.63).", "Gap: 0.00 eV (0.00)."], "run_times": {"this_calculation": ["The learned potential PET-OMat, finite-difference Hessian to precondition DFT's relaxation, 7 runs: from 6 s to 11 s (both of those: 4 atoms) on 4 vCPUs (AMD EPYC), summing to 63 s."]}}], "notes_on_the_results": {"notes": ["This is the lowest state found from 12 collinear starts. With the two compared states relaxed and with the full k-points, this state lies 23 meV per Mn below parallel spins."]}, "run_times": {"relaxation_and_ground_state": ["The learned potential PET-OMat, first guess at the structure, which DFT may not use (4 atoms): 6 s on 4 vCPUs (AMD EPYC).", "Our DFT code, r²SCAN single point, 16 runs: from 7 s (4 atoms, 432 k-points, light settings) to 38 s (8 atoms, 576 k-points, spin-polarised) on 4 vCPUs (AMD EPYC), summing to 5.0 min.", "Our DFT code, r²SCAN single point (16 atoms, 108 k-points, spin-polarised, light settings): 18 s on 16 vCPUs (AMD EPYC).", "Our DFT code, r²SCAN relaxation, 3 runs (4 atoms): from 15 s (486 k-points, spin-polarised, 2 steps) to 33 s (486 k-points, spin-polarised, 9 steps) on 4 vCPUs (AMD EPYC), summing to 65 s.", "Our DFT code, r²SCAN relaxation, 3 runs: from 16 s (4 atoms, 2,904 k-points, 6 steps) to 32 s (4 atoms, 2,700 k-points, spin-polarised, 6 steps) on 16 vCPUs (AMD EPYC), summing to 68 s.", "Our DFT code, r²SCAN single point, 2 runs (4 atoms, spin-polarised, light settings): 18 s (384 k-points) and 22 s (512 k-points) on 4 vCPUs (AMD EPYC).", "Our DFT code, r²SCAN single point with band energies (4 atoms, 600 k-points, bands at 288 k-points): 12 s on 4 vCPUs (AMD EPYC).", "Our DFT code, r²SCAN single point with density of states (4 atoms, 2,000 k-points): 19 s on 4 vCPUs (AMD EPYC).", "Our DFT code, r²SCAN+SOC single point with density of states (4 atoms, 2,000 k-points): 19 s on 16 vCPUs (AMD EPYC).", "Together these used 57 vCPU-minutes."]}}